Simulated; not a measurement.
{"formula": "Ba3Zr2TiO9", "space_group": "P-3m1", "property": "infrared spectrum", "method": {"name": "r²SCAN, from the harmonic vibrations at Γ and the Born charges", "program": "dft", "known_error": "In our tests of r²SCAN on 200 measured infrared and Raman lines of 41 crystals, half of the frequencies were within 1.6% and nine in ten within 7%, soft ones worst, but no intensity was compared with a measurement."}, "notes": ["By symmetry, the optical modes are 4A1g + 5Eg, seen in Raman spectra alone; 7A2u + 9Eu, seen in infrared spectra alone; and 2A1u + A2g, seen in neither.", "Only a few kinds of bond are examined in naming a mode's motion, so it may also stretch others.", "The lines are at their harmonic, transverse frequencies. Stability away from Γ wasn't calculated. Intensities are areas, averaged over directions and for a mole of the formula as it's written. A relative one has the largest as 100, and is null where symmetry forbids the line. Brackets give the direction of the field that is absorbed. Only the main shares of the kinetic energy are given.", "The remaining notes are on the crystal's structure and ground state.", "In a wide-gap oxide of Ti, V, Nb, Ta, Mo or W, the gap in r²SCAN is typically 0 to 15% below the measured edge of absorption, by our tests."], "caution": "Some of these results are doubtful; see the notes after them.", "structure": {"cell": {"a": 5.841, "c": 7.16}, "sites": [["Ba", "1a", 0, 0, 0], ["Ba", "2d", "1/3", "2/3", 0.3361], ["Zr", "2d", "1/3", "2/3", 0.8273], ["Ti", "1b", 0, 0, 0.5], ["O", "3e", 0.5, 0, 0], ["O", "6i", 0.1612, 0.8388, 0.6597]], "relaxed_in": "r²SCAN", "starting_structure": "a calculated one from the Alexandria database"}, "values": {"infrared_active_lines": 16, "strongest_line_cm-1": 123, "its_intensity_km_per_mol": 5735, "total_intensity_km_per_mol": 23932, "highest_polar_longitudinal_frequency_cm-1": 786, "lines": [{"frequency_cm-1": 87, "symmetry": "A2u (∥ c)", "relative_intensity": 8, "raman_active": false, "kinetic_energy": "Ba 90%"}, {"frequency_cm-1": 102, "symmetry": "Eu (⊥ c)", "relative_intensity": 23, "raman_active": false, "kinetic_energy": "Ba 85%"}, {"frequency_cm-1": 102, "symmetry": "A1g", "relative_intensity": null, "raman_active": true, "kinetic_energy": "Ba 94%"}, {"frequency_cm-1": 102, "symmetry": "Eg", "relative_intensity": null, "raman_active": true, "kinetic_energy": "Ba 96%"}, {"frequency_cm-1": 123, "symmetry": "Eu (⊥ c)", "relative_intensity": 100, "raman_active": false, "kinetic_energy": "O 58%, Ba 40%"}, {"frequency_cm-1": 130, "symmetry": "A2u (∥ c)", "relative_intensity": 35, "raman_active": false, "kinetic_energy": "O 50%, Ba 44%"}, {"frequency_cm-1": 148, "symmetry": "A1u", "relative_intensity": null, "raman_active": false, "kinetic_energy": "O 100%"}, {"frequency_cm-1": 155, "symmetry": "Eu (⊥ c)", "relative_intensity": 24, "raman_active": false, "kinetic_energy": "O 45%, Ti 21%, Zr 18%"}, {"frequency_cm-1": 159, "symmetry": "A2g", "relative_intensity": null, "raman_active": false, "kinetic_energy": "O 100%"}, {"frequency_cm-1": 163, "symmetry": "Eg", "relative_intensity": null, "raman_active": true, "kinetic_energy": "O 89%"}, {"frequency_cm-1": 167, "symmetry": "Eu (⊥ c)", "relative_intensity": 84, "raman_active": false, "kinetic_energy": "O 59%, Zr 34%"}, {"frequency_cm-1": 170, "symmetry": "A2u (∥ c)", "relative_intensity": 68, "raman_active": false, "kinetic_energy": "Zr 52%, O 26%"}, {"frequency_cm-1": 236, "symmetry": "Eu (⊥ c)", "relative_intensity": 0, "raman_active": false, "kinetic_energy": "O 100%"}, {"frequency_cm-1": 239, "symmetry": "A1u", "relative_intensity": null, "raman_active": false, "kinetic_energy": "O 100%"}, {"frequency_cm-1": 277, "symmetry": "Eg", "relative_intensity": null, "raman_active": true, "kinetic_energy": "Zr 86%"}, {"frequency_cm-1": 280, "symmetry": "A1g", "relative_intensity": null, "raman_active": true, "kinetic_energy": "Zr 85%"}, {"frequency_cm-1": 302, "symmetry": "A2u (∥ c)", "relative_intensity": 3, "raman_active": false, "kinetic_energy": "Ti 53%, O 30%"}, {"frequency_cm-1": 313, "symmetry": "Eu (⊥ c)", "relative_intensity": 4, "raman_active": false, "kinetic_energy": "Ti 52%, O 28%, Zr 18%"}, {"frequency_cm-1": 362, "symmetry": "Eu (⊥ c)", "relative_intensity": 2, "raman_active": false, "kinetic_energy": "O 85%"}, {"frequency_cm-1": 382, "symmetry": "Eg", "relative_intensity": null, "raman_active": true, "kinetic_energy": "O 98%"}, {"frequency_cm-1": 420, "symmetry": "A1g", "relative_intensity": null, "raman_active": true, "kinetic_energy": "O 93%"}, {"frequency_cm-1": 426, "symmetry": "A2u (∥ c)", "relative_intensity": 5, "raman_active": false, "kinetic_energy": "O 77%, Ti 18%"}, {"frequency_cm-1": 449, "symmetry": "Eg", "relative_intensity": null, "raman_active": true, "kinetic_energy": "O 100%", "motion": "stretches Zr–O and Ti–O"}, {"frequency_cm-1": 477, "symmetry": "Eu (⊥ c)", "relative_intensity": 29, "raman_active": false, "kinetic_energy": "O 95%", "motion": "stretches Zr–O"}, {"frequency_cm-1": 480, "symmetry": "A2u (∥ c)", "relative_intensity": 19, "raman_active": false, "kinetic_energy": "O 96%", "motion": "stretches Zr–O"}, {"frequency_cm-1": 524, "symmetry": "Eu (⊥ c)", "relative_intensity": 14, "raman_active": false, "kinetic_energy": "O 100%", "motion": "stretches Zr–O"}, {"frequency_cm-1": 753, "symmetry": "A1g", "relative_intensity": null, "raman_active": true, "kinetic_energy": "O 98%", "motion": "stretches Zr–O and Ti–O"}, {"frequency_cm-1": 783, "symmetry": "A2u (∥ c)", "relative_intensity": 0, "raman_active": false, "kinetic_energy": "O 97%", "motion": "stretches Zr–O"}]}, "ground_state": {"method": "r²SCAN", "program": "dft", "energy_above_hull_meV_per_atom": 3, "magnetic_order": "none"}, "notes_on_the_results": {"notes": ["The second strongest line, at 167 cm⁻¹, is 84% as strong as the strongest, so a small error could make them change places.", "The Born charges, as means over directions and each element's atoms, are 2.72 for Ba, 6.35 for Zr, 6.39 for Ti and −3.03 for O. A line's dipole needn't follow from the mean Born charges, since their principal values run from −5.09 to −2.01 for O."]}, "run_times": {"this_property": ["r²SCAN DFPT Γ-point phonons, permittivity and Born charges with their ground state (15 atoms, 4×4×4 k-mesh, further k-points of its own for the field's response): 30 s on 16 vCPUs (AMD EPYC)."]}}